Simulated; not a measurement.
{"formula": "Hf4VIr3", "space_group": "I4/mmm", "property": "optical response and colour of a metal", "method": {"name": "r²SCAN", "program": "dft", "known_error": "In our tests on 21 metals, its reflectance near 633 nm missed the measured one by 4 percentage points in the median, but by 19 to 28 in copper, TiN and AuAl₂, and in an earlier test by 38 in VN."}, "notes": ["The spectrum is that of independent particles, without local fields or spin–orbit coupling. The free electrons' damping isn't calculated, but taken as 0.1 eV. The transitions between bands are smeared by 0.1 eV, and their lifetimes, which would smooth peaks and dips, are left out.", "A reflectance is a flat surface's at normal incidence, and the colour is that of its mirror reflection in daylight. They and ε are means over polarisations. The film is free-standing and has that mean ε, and the sunlight is AM1.5G. The sphere is far smaller than the wavelength, and a value for a range is a mean over photon energy.", "These are the figures of the magnetic order that is given, and can change much with that order. The plasma energy and colour can be far off if the moments are false.", "The lowest plasmon is taken as the first energy at which ε₁ rises through zero with an ε₂ under 2, or under 5 if that zero is sharp. The strongest peak of energy loss can lie far higher. Over 8 eV ε₁ often grazes zero, so the plasmon can be many eV wide, and another zero could have counted. Its energy hasn't been tested against measurement.", "The remaining notes are on the crystal's structure and ground state.", "r²SCAN can give a metal moments that are too large, or that the real one lacks, and can choose the wrong order."], "caution": "The crystal's structure or ground state is in some doubt; see the notes after the results.", "values": {"unscreened_plasma_energy_of_free_electrons_eV": 3.82, "least_unscreened_plasma_energy_over_polarisations_eV": 2.72, "polarisation_of_plasmon_and_onset": "across c", "lowest_plasmon_eV": 15.87, "interband_onset_eV": null, "reflectance_percent": {"450 nm": 54, "550 nm": 54, "633 nm": 52, "650 nm": 52}, "permittivity_at_633_nm": {"ε1": 5.4, "ε2": 22}, "interband_ε2": {"0.5 eV": 82, "0.75 eV": 48, "1 eV": 35, "1.25 eV": 29, "1.5 eV": 24, "2 eV": 23, "3 eV": 15, "5 eV": 12}, "colour_CIELAB": {"L*": 78, "a*": -1, "b*": 0, "C*": 1}, "sunlight_absorbed_by_an_opaque_piece_percent": 41, "daylight_through_a_10_nm_film_percent": 19, "width_of_hyperbolic_range_eV": 0.0, "absorption_of_a_small_sphere_in_water_um2_per_um3": {"400 to 700 nm": 13, "700 to 1350 nm": 5.1}, "mean_interband_ε2_from_800_to_2500_nm": 40}, "structure": {"cell": {"a": 4.649, "c": 12.805}, "sites": [["Hf", "8g", 0, 0.5, 0.1252], ["V", "2a", 0, 0, 0], ["Ir", "2b", 0, 0, 0.5], ["Ir", "4e", 0, 0, 0.248]], "relaxed_in": "r²SCAN", "starting_structure": "a calculated one from the Alexandria database"}, "ground_state": {"method": "r²SCAN", "program": "dft", "energy_above_hull_meV_per_atom": 62, "magnetic_order": "ferromagnetic", "kind_of_order_is_decided_in_this_method": false}, "notes_on_the_results": {"notes": ["The free electrons' plasma energy is 3.82 eV (4.3 across c and 2.7 along c). The plasmon is given for light polarised across c, where the crystal conducts best. That polarisation's ε₁ first rises through zero at 1.78 eV, but with an ε₂ of 19 that is too damped to count as a plasmon. The lowest zero that is sharp, or has little loss, is the plasmon at 15.87 eV.", "For light polarised across c, the ε₂ of the transitions between bands is already over 1 at 0.3 eV, the lowest energy that is looked at, so no onset is given. A clear window, in which it stays under 1 just above the plasmon, is looked for only where the plasmon lies under 5 eV.", "At 633 nm, depending on the polarisation, it reflects 50% across c and 56% along c, a contrast of 6 points.", "The absorption of a small sphere of it in water has no strong, clear peak between 0.5 and 5 eV, but rises to 40 μm² per μm³ by 5 eV. The sphere's plasmon needs ε₁ near −3.5 and a small ε₂.", "From 0.43 eV to 1.78 eV, ε₁ is negative for one polarisation and positive for another, and that is the widest of several such stretches. But to count as hyperbolic it has to be larger in size than ε₂ in both, and no such range is 0.05 eV wide. Within that stretch it comes nearest at 1.23 eV, where ε is −9.1 + 29i across c and 10 + 33i along c.", "The remaining notes are on the crystal's structure and ground state.", "The magnetic order is undecided, since the lowest states are too close to rank with confidence."]}, "run_times": {"this_property": ["r²SCAN single point with independent-particle optics (8 atoms, 784 k-points, 392-point k-mesh for the optics, 169 bands, k·p interpolation between the k-points, spin-polarised): 5.4 min on 4 vCPUs (AMD EPYC)."]}}